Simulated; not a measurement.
{"fragment": "CHCCHCC", "formula": "C5H2", "face": "Mo(110)", "about": "Part of a network of reactions for the thermal atomic layer deposition of Mo on itself. The slab was cut from the crystal at rev-vdW-DF2's lattice (a = 3.149 Å), and is 6.7 Å thick, with its lowest 50% of atoms held. In rev-vdW-DF2's tests of this slab with Cl, CO and an adatom, a finer k-mesh than the energies' moved an energy of adsorption by up to 0.03 eV (1.5%), a wider cell (where the site was the same) by 0.02 eV (0.8%), and more held layers by 0.02 eV (0.9%), where the percentages are of those energies' mean size. ", "method": "Plane-wave PAW DFT. rev-vdW-DF2 made the structures and vibrations, from starts that learned potentials proposed, and r²SCAN+rVV10, optB88-vdW and RPBE are single points on those structures. optB88-vdW is close kin to rev-vdW-DF2, so their agreement shows little, and RPBE has no dispersion, so it binds large fragments too weakly. A star marks what is adsorbed. Each fragment is alone in its cell on a clean face, where a film that grows is crowded and rough. Energies are electronic, with no zero-point energy unless they say so. The slab is Mo64, with its lowest 32 atoms held, in a cell of 1.12 nm² by 22.5 Å, with a dipole correction. Its k-mesh is 2×2 shifted for structures and 3×3 for energies, which are extrapolated from a Gaussian smearing of 0.2 eV. Each energy had a search for lower electronic states. rev-vdW-DF2's also tested for a magnet, and the other methods have spin only where it found one. Free molecules and solids were relaxed in rev-vdW-DF2 too, in cells and meshes of their own, and each method has one cutoff for them and the slab. Atoms count as bonded within 1.22 times the sum of their covalent radii plus 0.1 Å, and hollows of different stacking aren't told apart. Wavenumbers are with the slab held still, so by the reduced mass the stretch of a bond to one of its atoms is too low, by up to about half where that atom is much the lighter.", "search": "The learned potential PET-MAD relaxed 64 starts, which were made by docking it at random sites. It then tried 32 changes to the lowest. Another learned potential relaxed 96 more starts. DFT relaxed 5 of the proposed structures.", "known_errors": ["Against 9 binding energies of H, O and small molecules on Ru, Rh and Ir, derived from measurements, the mean absolute error was 0.33 eV (29% of the mean size) in rev-vdW-DF2, 0.49 (43%) in r²SCAN+rVV10, 0.33 (29%) in optB88-vdW and 0.29 (25%) in RPBE. In rev-vdW-DF2, all of them were too strong. RPBE's error is mostly that of NH₃ and two alkanes, which it binds too weakly or not at all. In rev-vdW-DF2, 7 differences between them of over 0.2 eV (0.61 on average) were 25% off, and 100% had the right sign. So rev-vdW-DF2 missed our pass mark (0.2 eV and 25%, with differences under 50% off and 85% right in sign). Trends between faces are barely tested. No measured case had a halogen, a precursor or a large ligand, or was on Mo or a compound.", "A random 75 early fragments were searched again, about three times as hard and from another seed. In rev-vdW-DF2 that found a state over 0.1 eV lower (3% of a mean formation energy) in 6 of them, by at most 0.8 eV. The larger ones among them had had about 50 to 65 starts on PET-MAD, where later ones have 112."], "first_starts_that_became_something_else_on_PET-MAD": {"cyclo[CCCHCCH]*": 1, "cyclo[CCCH(CCH)]*": 1}, "formation_energy_eV": {"reaction": "5 CH4(g) → CHCCHCC* + 9 H2(g)", "rev-vdW-DF2": 4.07, "r²SCAN+rVV10": 4.64, "optB88-vdW": 4.24, "RPBE": 5.71, "range": "1.64 eV, 35% of their mean size (0.57 eV without RPBE)", "signs": "agree"}, "in_rev-vdW-DF2": {"bonded": "C to 3 Mo (×4); C to 1 Mo", "bonds_to_the_slab_Å": {"C1–Mo(s)": [2.1, 2.2, 2.21], "C2–Mo(s)": [2.2, 2.27, 2.68], "C3–Mo(s)": [2.29], "C5–Mo(s)": [2.17, 2.22, 2.34], "C6–Mo(s)": [2.22, 2.22, 2.42]}, "own_bonds_Å": {"C1–C2": 1.38, "C2–C3": 1.42, "C3–H4": 1.1, "C3–C5": 1.47, "C5–C6": 1.43, "C6–H7": 1.1}, "bader_charge_e": -2.23, "bader_charges_e": {"C1": -0.69, "C2": -0.48, "C3": -0.05, "H4": 0.07, "C5": -0.55, "C6": -0.59, "H7": 0.07}, "work_function_eV": {"clean": 4.84, "with_it": 4.6}, "d_band_centre_of_the_bonded_atoms_when_clean_eV": -0.21, "largest_move_of_a_slab_atom_Å": 0.2, "wavenumbers_cm-1": "185 261 283 329 368 374 399 418 498 500 581 722 751 835 897 990 1192 1287 1475 2990 3027", "poses_and_their_eV_above_it_on_the_structures_mesh": [["C to 3 Mo (×4); C to 1 Mo", 0.0], ["C to 3 Mo (×4); C to 2 Mo", 0.18], ["C to 3 Mo (×4); C to 1 Mo", 0.18], ["C to 4 Mo; C to 2 Mo; C to 1 Mo; C to 3 Mo (×2)", 0.42], ["C to 3 Mo (×2); C to 2 Mo (×2); C to 1 Mo", 0.48]], "structure_Å": "C1 0.00 0.00 1.42; C2 0.81 -1.09 1.64; C3 1.67 -2.05 2.24; H4 2.30 -1.85 3.12; C5 1.73 -3.32 1.50; C6 1.81 -4.74 1.61; H7 1.77 -5.24 2.59; Mo(s) -0.54 -1.57 -0.02; Mo(s) -1.33 1.05 0.19; Mo(s) 1.43 0.97 0.05; Mo(s) 2.34 -1.72 0.08; Mo(s) 0.38 -4.14 0.02; Mo(s) 3.35 -4.24 0.08; Mo(s) 1.48 -6.62 0.12"}, "run_times": ["a search for a fragment's poses with the learned potential PET-MAD (71 atoms): 135 s on 16 vCPUs (AMD EPYC).", "relaxations with a learned potential, and not DFT (71 atoms): 9 s on one shared H100.", "rev-vdW-DF2 relaxation of a slab, 6 runs (64 to 71 atoms): 29 to 179 s each on 16 vCPUs (AMD EPYC).", "rev-vdW-DF2 single point on a slab, with a search for lower electronic states, 3 runs (64 to 71 atoms): 19 to 242 s each on 16 vCPUs (AMD EPYC).", "r²SCAN+rVV10 single point on a slab, with a search for lower electronic states, 2 runs (64 to 71 atoms): 123 to 133 s each on 16 vCPUs (AMD EPYC).", "optB88-vdW single point on a slab, with a search for lower electronic states, 2 runs (64 to 71 atoms): 37 to 43 s each on 16 vCPUs (AMD EPYC).", "RPBE single point on a slab, with a search for lower electronic states, 2 runs (64 to 71 atoms): 32 to 39 s each on 16 vCPUs (AMD EPYC).", "rev-vdW-DF2 force constants of an adsorbate by finite differences in the DFT code, 2 runs (71 atoms): 209 to 281 s each on 16 vCPUs (AMD EPYC)."]}